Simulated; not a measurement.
{"series": "Binding of C₂H₃O₂⁻, to give In(III) with n × acetate, at a net charge of +3 − n", "what_changes": "the number of ligands, n", "about": "These values are gathered from the members' own records, and the series may have further members that aren't given here. A pair of members is compared in the methods that have both. The methods disagree on it if two put it in opposite orders, each by more than any stated margin, and it's otherwise too close to tell if one is within that margin. Signs are counted likewise. A percentage is null where the mean size is within the margin. Agreement between methods doesn't show that they're right.", "quantities": [{"quantity": "log₁₀ K of binding, with 12 outer waters", "methods_and_checks": ["Single points in def2-TZVPD and SMD water, with any CCSD(T) in a local approximation (DLPNO) and near its basis limit, on B3LYP-D4's structures and vibrations of the lowest forms that a learned potential proposed, at 25 °C. Any CCSD(T) has ωB97M-V's outer waters. All methods share their arrangements, which scatter by about 6 kJ/mol a solute, so small differences between members may be chance. Against 553 binding constants that were measured, or follow from measured constants, ωB97M-V's values with 12 outer waters were 2.5 powers of ten off on average (50% of their mean size), with a mean error of +1.8. The other methods' average misses were: PBE0-D3(BJ) 3.3, r²SCAN-D4 2.9, CCSD(T) 2.5 (on 131). Between like-charged cases that differ only in the ion or the ligand, the 2741 changes were off by 67% of their measured mean size, and 92% of the 1754 of a power of ten or more had the right sign. Within one oxidation state, the 2708 changes were off by 67% of their measured mean size, and 92% of the 1736 of a power of ten or more had the right sign. The check of ωB97M-V, whose marks were 2 powers of ten, 50% and 85%, was missed."], "members": [{"member": "n = 1", "note": "[In(H₂O)₆]³⁺ + C₂H₃O₂⁻ ⇌ [In(C₂H₃O₂)(H₂O)₅]²⁺ + H₂O.", "ωB97M-V": 5.1, "PBE0-D3(BJ)": 3.7, "r²SCAN-D4": 5.1}, {"member": "n = 2", "note": "[In(C₂H₃O₂)(H₂O)₅]²⁺ + C₂H₃O₂⁻ ⇌ [In(C₂H₃O₂)₂(H₂O)₄]⁺ + H₂O.", "ωB97M-V": 3.0, "PBE0-D3(BJ)": 4.9, "r²SCAN-D4": 2.7}, {"member": "n = 3", "note": "[In(C₂H₃O₂)₂(H₂O)₄]⁺ + C₂H₃O₂⁻ ⇌ [In(C₂H₃O₂)₃(H₂O)₃] + H₂O.", "ωB97M-V": 3.1, "PBE0-D3(BJ)": 3.5, "r²SCAN-D4": 3.3}], "agreement": {"margin": 0.5, "all methods": {"on_each_member's_sign": {"agree": 3, "disagree": 0}, "on_each_pair's_order": {"agree": 0, "disagree": 2, "too_close_to_tell": 1}}, "PBE0-D3(BJ) against ωB97M-V": {"on_each_member's_sign": {"agree": 3, "disagree": 0}, "on_each_pair's_order": {"agree": 0, "disagree": 1, "too_close_to_tell": 2}, "mean_difference": 0.3, "mean_absolute_difference_as_percent_of_the_mean_size": 33.0, "mean_absolute_difference_in_changes_between_members_as_percent_of_their_mean_size": 157.1}, "r²SCAN-D4 against ωB97M-V": {"on_each_member's_sign": {"agree": 3, "disagree": 0}, "on_each_pair's_order": {"agree": 2, "disagree": 0, "too_close_to_tell": 1}, "mean_difference": -0.0333, "mean_absolute_difference_as_percent_of_the_mean_size": 4.5, "mean_absolute_difference_in_changes_between_members_as_percent_of_their_mean_size": 23.8}}}, {"quantity": "log₁₀ K of binding, with no outer waters", "methods_and_checks": ["Single points in def2-TZVPD and SMD water, with any CCSD(T) in a local approximation (DLPNO) and near its basis limit, on B3LYP-D4's structures and vibrations of the lowest forms that a learned potential proposed, at 25 °C. Each species' form was chosen by ωB97M-V, allowing for outer waters, and so needn't be its lowest without them, or in another method. Against 553 binding constants that were measured, or follow from measured constants, ωB97M-V's values with no outer waters were 9.3 powers of ten off on average (185% of their mean size), with a mean error of +9.3. The other methods' average misses were: PBE0-D3(BJ) 10.0, r²SCAN-D4 10.1, LC-ωPBE-D3(BJ) 10.4, CCSD(T) 9.1 (on 188). Between like-charged cases that differ only in the ion or the ligand, the 2741 changes were off by 121% of their measured mean size, and 93% of the 1754 of a power of ten or more had the right sign. Within one oxidation state, the 2708 changes were off by 120% of their measured mean size, and 93% of the 1736 of a power of ten or more had the right sign. The check of ωB97M-V, whose marks were 2 powers of ten, 50% and 85%, was missed."], "members": [{"member": "n = 1", "note": "[In(H₂O)₆]³⁺ + C₂H₃O₂⁻ ⇌ [In(C₂H₃O₂)(H₂O)₅]²⁺ + H₂O.", "ωB97M-V": 12.7, "PBE0-D3(BJ)": 13.3, "r²SCAN-D4": 13.8, "LC-ωPBE-D3(BJ)": 12.6, "CCSD(T)": 13.5}, {"member": "n = 2", "note": "[In(C₂H₃O₂)(H₂O)₅]²⁺ + C₂H₃O₂⁻ ⇌ [In(C₂H₃O₂)₂(H₂O)₄]⁺ + H₂O.", "ωB97M-V": 10.1, "PBE0-D3(BJ)": 10.5, "r²SCAN-D4": 11.0, "LC-ωPBE-D3(BJ)": 9.9, "CCSD(T)": 10.6}, {"member": "n = 3", "note": "[In(C₂H₃O₂)₂(H₂O)₄]⁺ + C₂H₃O₂⁻ ⇌ [In(C₂H₃O₂)₃(H₂O)₃] + H₂O.", "ωB97M-V": 8.7, "PBE0-D3(BJ)": 9.1, "r²SCAN-D4": 9.6, "LC-ωPBE-D3(BJ)": 8.6}], "agreement": {"margin": 0.5, "all methods": {"on_each_member's_sign": {"agree": 3, "disagree": 0}, "on_each_pair's_order": {"agree": 3, "disagree": 0}}, "PBE0-D3(BJ) against ωB97M-V": {"on_each_member's_sign": {"agree": 3, "disagree": 0}, "on_each_pair's_order": {"agree": 3, "disagree": 0}, "mean_difference": 0.467, "mean_absolute_difference_as_percent_of_the_mean_size": 4.4, "mean_absolute_difference_in_changes_between_members_as_percent_of_their_mean_size": 5.0}, "r²SCAN-D4 against ωB97M-V": {"on_each_member's_sign": {"agree": 3, "disagree": 0}, "on_each_pair's_order": {"agree": 3, "disagree": 0}, "mean_difference": 0.967, "mean_absolute_difference_as_percent_of_the_mean_size": 9.2, "mean_absolute_difference_in_changes_between_members_as_percent_of_their_mean_size": 5.0}, "LC-ωPBE-D3(BJ) against ωB97M-V": {"on_each_member's_sign": {"agree": 3, "disagree": 0}, "on_each_pair's_order": {"agree": 3, "disagree": 0}, "mean_difference": -0.133, "mean_absolute_difference_as_percent_of_the_mean_size": 1.3, "mean_absolute_difference_in_changes_between_members_as_percent_of_their_mean_size": 2.5}, "CCSD(T) against ωB97M-V": {"on_each_member's_sign": {"agree": 2, "disagree": 0}, "on_each_pair's_order": {"agree": 1, "disagree": 0}, "mean_difference": 0.65, "mean_absolute_difference_as_percent_of_the_mean_size": 5.7, "mean_absolute_difference_in_changes_between_members_as_percent_of_their_mean_size": 11.5}}}, {"quantity": "the product's shortest bond from the centre to that ligand, in Å", "methods_and_checks": ["B3LYP-D4 in C-PCM water, with no outer waters. Each species' form was chosen by ωB97M-V, allowing for outer waters, and so needn't be its lowest without them, or in another method."], "members": [{"member": "n = 1", "note": "In [In(C₂H₃O₂)(H₂O)₅]²⁺.", "B3LYP-D4": 2.124}, {"member": "n = 2", "note": "In [In(C₂H₃O₂)₂(H₂O)₄]⁺.", "B3LYP-D4": 2.133}, {"member": "n = 3", "note": "In [In(C₂H₃O₂)₃(H₂O)₃].", "B3LYP-D4": 2.16}]}]}